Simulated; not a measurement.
{"formula": "RhBe", "space_group": "Pm-3m", "property": "electron–phonon coupling and superconductivity", "method": {"name": "Harmonic phonons and their coupling to the electrons by linear response in r²SCAN, without spin–orbit coupling, and then the isotropic Eliashberg equations, with an assumed μ* of 0.13, the conventional value (arXiv:cond-mat/9604124), which we take at the phonons' root mean square energy", "program": "dft", "known_error": "In our tests on 39 superconductors it gave 0.3 to 5.5 times the measured transition temperature, and typically 1.3 times, on 20 its λ was typically 1.5 times the value inferred from experiment, and a few metals that hardly superconduct, or don't, got transitions of up to 12 K."}, "notes": ["The mesh of phonons stands for a supercell 12 Å wide. The electrons' smearing of 0.4 eV, with which the phonons were calculated, can hide a weak charge-density wave. For the sums over the Fermi surface, the phonons and their coupling were interpolated onto a much denser mesh.", "A transition temperature of zero means that none was found down to 0.1 K.", "Our own script gets the gap at 0 K, which is Δ and not 2Δ, from the isotropic transition by Mitrović's fit, the coherence length from that gap, and the penetration depth from λ and the plasma energy, as means over directions for a crystal without defects."], "caution": "Some of these results are doubtful; see the notes after them.", "values": {"electron_phonon_coupling_lambda": 0.36, "lambda_by_the_element_that_moves": {"Rh": 0.28, "Be": 0.08}, "three_lowest_branches_share_of_lambda_percent": 82, "most_strongly_coupled_share_of_the_zone_that_gives_half_of_lambda_percent": 38, "superconducting_temperature_K": 0.17, "superconducting_temperature_at_other_mu_star_K": {"0.10": 0.51, "0.16": 0}, "superconducting_temperature_anisotropic_K": 0.61, "superconducting_temperature_by_mcmillans_formula_K": 0.19, "superconducting_temperature_by_allen_and_dynes_formula_K": 0.2, "superconducting_gap_meV": 0.026, "london_penetration_depth_nm": 26, "coherence_length_nm": 4200, "sommerfeld_coefficient_with_phonon_enhancement_mJ_per_K2_per_mol_of_formula_units": 4.0, "states_of_both_spins_at_fermi_level_per_eV_per_atom": 0.63, "plasma_energy_eV": 8.8, "root_mean_square_fermi_speed_1e6_m_per_s": 0.71, "coupling_weighted_logarithmic_mean_phonon_energy_meV": 22, "coupling_weighted_root_mean_square_phonon_energy_meV": 29, "lambda_times_mean_square_phonon_energy_meV2": 310, "phonon_energy_below_which_half_of_lambda_lies_meV": 20, "highest_phonon_energy_meV": 57}, "structure": {"cell": {"a": 2.764}, "sites": [["Rh", "1a", 0, 0, 0], ["Be", "1b", 0.5, 0.5, 0.5]], "relaxed_in": "r²SCAN", "starting_structure": "a calculated one from the Materials Project"}, "ground_state": {"method": "r²SCAN", "program": "dft", "energy_above_hull_meV_per_atom": 0, "magnetic_order": "none"}, "notes_on_the_results": {"notes": ["The anisotropic transition temperature is from equations that let the gap vary over the Fermi surface, and follow the density of states away from the Fermi level. At a quarter of that temperature, the middle 90% of the states at the Fermi level have gaps of 0.040 to 0.128 meV, a spread of 126% of their mean. With a transition under 1 K, that spread is unsure, and isn't among the values.", "With an eighth of the points on the mesh for the Fermi surface, λ comes out within 1%, and the transition within 0.1 K. The full mesh's density of states is within 3% of the converged one. The phonons' own mesh wasn't refined. At q = (0.5, 0, 0) and q = (0.5, 0.5, 0) in the reciprocal axes of the cell that is given, where a distortion would double the primitive cell, the phonons are merely interpolated, so an instability there could be missed.", "The anisotropic transition temperature is over three times the isotropic one. It and the gaps' spread may rest on the coupling between a few states, which the mesh may not resolve."]}, "run_times": {"this_property": ["r²SCAN single point (2 atoms, 500 k-points): 2 s on 4 vCPUs (AMD EPYC 9R45).", "r²SCAN relaxation, 2 runs (2 atoms, 4 steps): 6 s (4,394 k-points) and 9 s (9,826 k-points) on 4 vCPUs.", "r²SCAN DFPT electron–phonon coupling with its ground state, Boltzmann resistivity and Eliashberg equations (2 atoms, 1,458 k-points, 54-point q-mesh, 35,152-point fine k- and q-mesh): 2.0 min on 16 vCPUs (Intel Xeon).", "Together these used 33 vCPU-minutes."]}}